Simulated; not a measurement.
{"property": "adsorption energy", "adsorbate": "H2S", "adsorbate_name": "hydrogen sulfide", "adsorbate_formula": "H2S", "surface": "bare Cu₂O(111)", "series": ["Adsorption of the hydrides of Si, P, S and Cl on bare Cu₂O(111), changing the element", "Adsorption of H2S and the thiols, RSH, on bare Cu₂O(111), changing the group R", "Adsorption of H2S on bare oxides, changing the oxide"], "definition": "The energy of the slab with one adsorbate, less those of the relaxed clean slab and the free adsorbate, so that a negative one means binding. It has no zero-point, thermal or spin–orbit term.", "method": "Plane-wave PAW DFT, with a dipole correction and Gaussian smearing of 0.01 eV, extrapolated to none. r²SCAN+rVV10 relaxed the slabs at a cutoff of 570 eV with the Γ point. rev-vdW-DF2, RPBE-D3, HSE06-D3 and ωB97M-V are self-consistent single points on those structures, at 510 eV (570 for ωB97M-V). D3 is the dftd3 library's, with zero damping for RPBE and Becke–Johnson damping for HSE06. The free adsorbate is in a box, at Γ. The DFT code's cutoffs are the middle of a smooth edge, and its single points have its search for lower electronic states. The slab's runs have no spin, and that with the adsorbate was tested for a magnetic state.", "slab": "The slab was cut from the bulk crystal, with 4 trilayers, of which the lowest 2 are held. Its back is bare and relaxed. Its cell has 32 O and 64 Cu, and one adsorbate on one side, which is 0.81 per nm².", "search": "The learned potential PET-MAD with D3 proposed poses from 80 starts and 24 further moves. DFT took a few steps in 10 trials, and went on to relax 4. The search was for the whole molecule, and didn't look for its reactions, whose products may lie much lower. Starts were put in contact, so a barrier may lie between the gas and a structure here.", "known_errors": "Against 25 measured energies of small molecules on bare MgO, TiO₂ and ZnO, r²SCAN+rVV10 passed our check. It missed them by 0.12 eV on average (20% of their mean), always binding too strongly, and changes between like cases by 0.08 eV (23%). The other methods' errors in the energies were 9% in rev-vdW-DF2, 17% in RPBE-D3, 24% in HSE06-D3 and 19% in ωB97M-V. None of those adsorbates had S, so this case counts as unchecked. In 76 adsorptions of molecules on silicon and, less often, its oxide and nitride, mostly weak ones, the mean differences from our values corrected to CCSD(T) were 8% (0.05 eV) for r²SCAN+rVV10, 10% for rev-vdW-DF2, 12% for ωB97M-V, 15% for RPBE-D3 and 17% for HSE06-D3. In 70 random cases, two searches that were at least as thorough as this one differed by over 0.05 eV in five (by up to 1.2 eV, or about 50%), and in a sixth only one of them found a minimum with the molecule whole. So a lower structure is missed in a few per cent or more. In 25 cases, 1.3 to 2 times the area moved the energy by 0.02 eV on average (1%), and 0.19 at most. In 27 cases on nine crystalline faces, a slab half as thick again moved it by 0.01 eV on average (1%) and 0.08 at most, but on rutile TiO₂(110) the thickness moved it by up to 0.3 eV (12%).", "notes": ["This is the stoichiometric face, whose singly bonded Cu have sunk sideways, 1.6 Å from their sites, and move easily. A face without them may be more stable, and wasn't tried.", "The energies here count from a higher, metastable form."], "doubts": ["Some of these results are doubtful; see the notes after them."], "adsorption_energy_eV": {"r²SCAN+rVV10": -1.27, "rev-vdW-DF2": -1.2, "RPBE-D3": -1.27, "HSE06-D3": -1.35, "ωB97M-V": -1.3}, "agreement": "The 5 functionals agree on the sign. They span 0.15 eV, or 12% of r²SCAN+rVV10's value.", "log10_of_the_desorption_rate_per_s": {"about": "Only an estimate, which takes the binding energy for the barrier. Its prefactor of 1e15 per second is assumed, and could be off by two or three powers of ten. Each 0.1 eV of error in the energy is about another, and r²SCAN+rVV10 mostly binds too strongly, so the true rate is probably higher, and may lie outside the range. A reaction may come first.", "150 °C": {"r²SCAN+rVV10": 0, "range_over_the_functionals": [-1, 1]}, "300 °C": {"r²SCAN+rVV10": 4, "range_over_the_functionals": [3, 4]}}, "in_r²SCAN+rVV10": {"geometry": {"about": "A bond here is a distance within 0.4 Å of the sum of two covalent radii, or 0.3 Å with H.", "binding": "Its S is bonded to 1 Cu of the surface.", "bonds_to_the_surface": {"adsorbate S (which had bonds to 2 H) to surface Cu (which had bonds to 1 O)": {"ang": [2.16], "bond_index_ICOBI": [0.43]}}, "height_of_its_lowest_S_over_the_outermost_O_ang": 1.58, "its_most_changed_bonds_free_and_adsorbed_ang": {"S–H": [[1.341, 1.355], [1.341, 1.353]]}, "angles_free_and_adsorbed_deg": {"at its bonded S": [[91.9], [93.7]]}, "largest_move_in_the_slab_but_for_H_ang": {"Cu": 1.27}, "shortest_distance_to_its_periodic_images_ang": 10.03}, "parts_of_the_energy_eV": {"straining_the_slab": 0.37, "straining_the_adsorbate": 0.01, "joining_the_two_in_those_shapes": -1.65}, "rVV10's_term_within_the_whole_eV": -0.16, "bader_charges_e": {"net_on_the_adsorbate's_atoms": 0.16, "at_its_closest_bonds_before_and_after": {"adsorbate S (which had bonds to 2 H)": [0.06, 0.04], "surface Cu (which had bonds to 1 O)": [0.32, 0.47]}}, "dipole_of_the_free_adsorbate_debye": 1.01, "shift_of_the_vacuum_level_on_adsorption_eV": -0.68, "vibrations": {"about": "Harmonic and unscaled. The slab is fixed but for atoms bonded to the adsorbate (unless 6.5 or more times as heavy as their partner), so some modes are partly the slab's. The zero-point change is with all of it fixed. The adsorbed list has only modes with over 12% of their kinetic energy on the adsorbate. Modes against the surface are rough, and those under 100 cm⁻¹ aren't listed.", "free_per_cm": [2717, 2702, 1202], "adsorbed_per_cm": [2595, 2569, 1163, 590, 518, 349, 174, 162], "change_of_zero_point_energy_on_adsorption_eV": 0.08}, "structure": {"about": "In Å, from the slab's nearest atom, with z along the outward normal.", "cell_ang": [[11.965, 0.0, 0.0], [-5.982, 10.362, 0.0], [0.0, 0.0, 26.0]], "adsorbate": ["S 0.11 -0.24 2.14", "H 0.27 1.05 2.52", "H 1.43 -0.51 2.23"], "nearest_atoms_of_the_slab": ["Cu 0.00 0.00 0.00", "O 2.91 -1.46 0.47", "O -0.43 3.14 0.81", "Cu 2.85 0.22 -0.21", "Cu 1.45 -2.30 -0.22", "Cu 1.14 2.67 0.05", "Cu -1.83 2.28 0.06", "Cu -1.80 -2.65 -0.16", "O 2.79 2.05 -0.46", "O -0.24 0.28 -1.82"]}}, "orbital_levels_from_the_vacuum_eV": {"about": "A thin slab's edges differ from a thick crystal's, and may be those of either face. An empty level within 1.2 eV of the vacuum is left out.", "r²SCAN+rVV10": {"clean_slab_over_the_whole_zone": {"highest_filled": -5.16, "lowest_empty": -4.29}, "free_adsorbate": {"highest_filled": -6.54}, "with_the_adsorbate_on_the_mesh": {"highest_filled": -4.51, "lowest_empty": -3.61, "shares_of_those_on_the_adsorbate": [0.0, 0.0]}}, "HSE06": {"clean_slab_over_the_whole_zone": {"highest_filled": -5.8, "lowest_empty": -3.76}, "free_adsorbate": {"highest_filled": -7.17}, "with_the_adsorbate_on_the_mesh": {"highest_filled": -5.11, "lowest_empty": -3.06, "shares_of_those_on_the_adsorbate": [0.0, 0.01]}}}, "notes_on_the_results": {"doubts": ["An atom of the slab more than 5 Å from the adsorbate moved by 1.1 Å, so the value may depend on the size of the cell."]}, "runs_below": "They are those on the slab with its adsorbate, and any that ran out of memory. The references' had like inputs, and are left out with their warnings. The first steps were stopped after six on purpose, which the DFT code can call a failure.", "run_times": ["search for poses with the learned potential PET-MAD-S 1.6.0 and D3 (99 atoms): 894 s on 16 vCPUs (AMD EPYC).", "r²SCAN+rVV10 first steps from several poses in the DFT code, 3 runs (99 atoms): 244 to 498 s each on 8 vCPUs (AMD EPYC).", "r²SCAN+rVV10 relaxation, 4 runs (99 atoms): 116 to 225 s each on 8 vCPUs (AMD EPYC).", "r²SCAN+rVV10 forces at displaced structures, for vibrations, in the DFT code (99 atoms): 958 s on 8 vCPUs (AMD EPYC).", "r²SCAN+rVV10 single point, 2 runs (99 atoms): 161 to 549 s each on 8 vCPUs (AMD EPYC).", "rev-vdW-DF2 and RPBE single points (99 atoms): 35 s on 8 vCPUs (AMD EPYC).", "HSE06 single point (99 atoms): 14 s on one H200.", "ωB97M-V single point (99 atoms): 26 s on one H200."]}